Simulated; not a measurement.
{"formula": "CoRh3", "space_group": "Imm2", "property": "plasma frequency and Fermi velocity", "method": {"name": "r²SCAN", "program": "The DFT code and BoltzTraP2 26.3.1", "known_error": "In our tests on 28 metals, its plasma frequencies missed the measured ones by 13% in the median and were mostly too high, most of all in the magnets Fe and FeSn, at 1.7 and 2.6 times the measured."}, "notes": ["BoltzTraP2 interpolated the bands from 598 irreducible k-points. The sums over the Fermi surface are at 300 K, without spin–orbit coupling. The plasma frequency is Drude's, unscreened. All electrons are taken to have one mean free path λ, which isn't calculated. Correlations that make electrons heavier are left out.", "These are the figures of the magnetic order that is given, and can change much with that order.", "The remaining notes are on the crystal's structure and ground state.", "r²SCAN puts the magnetic metals Cr, Fe and Co too low in energy beside many of their compounds, so one that has been made can seem unstable, most of all where that element is among its competing phases.", "r²SCAN can give a metal moments that are too large, or that the real one lacks, and can choose the wrong order."], "caution": "The crystal's structure or ground state is in some doubt; see the notes after the results.", "structure": {"cell": {"a": 2.676, "b": 8.515, "c": 4.646}, "sites": [["Co", "2a", 0, 0, 0], ["Rh", "2b", 0, 0.5, 0.0044], ["Rh", "4d", 0, 0.2526, 0.6728]], "relaxed_in": "r²SCAN", "starting_structure": "a calculated one from the Alexandria database"}, "values": {"plasma_frequency_eV": 5.67, "rms_fermi_velocity_1e5_m_per_s": 3.95, "resistivity_times_mean_free_path_1e-16_ohm_m2": 6.63, "lowest_plasma_frequency_eV": 5.0, "highest_plasma_frequency_eV": 6.43, "resistivity_times_mean_free_path_along_best_axis_1e-16_ohm_m2": 5.48, "resistivity_times_mean_free_path_along_worst_axis_1e-16_ohm_m2": 8.81, "spin_polarisation_of_current_percent": -14}, "ground_state": {"method": "r²SCAN", "program": "dft", "energy_above_hull_meV_per_atom": 28, "magnetic_order": "ferromagnetic"}, "notes_on_the_results": {"notes": ["The plasma frequency is 6.43 eV along a, 5.49 along b and 5.00 along c, with a root mean square of 5.67.", "The resistivity times λ is 5.48 × 10⁻¹⁶ Ω m² along a, 6.40 along b and 8.81 along c, with a harmonic mean of 6.63.", "The mean plasma frequency is 3.71 eV for the majority spin and 4.29 eV for the minority spin, which add in squares. In these sums the two spins have 0.51 and 0.53 states per eV and atom, with root-mean-square velocities of 3.69 and 4.19 × 10⁵ m/s. With one relaxation time, the current's spin polarisation is 14%, in favour of the minority spin.", "The remaining notes are on the crystal's structure and ground state.", "Another structure of this formula, one built by analogy with a form of FeRh₃, in space group P6_3/mmc, lies 12 meV per atom below the crystal."]}, "run_times": {"this_property": ["r²SCAN single point with band energies, 3 runs (4 atoms, 4,096 k-points, spin-polarised): from 21 s (bands at 249 k-points) to 55 s (bands at 598 k-points) on 16 vCPUs, summing to 1.8 min.", "BoltzTraP2, band interpolation and Boltzmann transport, 2 runs (4 atoms, 15 bands): 17 s (249 irreducible k-points) and 19 s (598 irreducible k-points) on 4 vCPUs (AMD EPYC).", "Together these used 31 vCPU-minutes."]}}